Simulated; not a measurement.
{"formula": "CaCuF4", "space_group": "I4/mcm", "property": "Bader charges", "method": {"name": "r²SCAN, with Bader's analysis of the density", "program": "our DFT code", "known_error": "In our tests on over 100 crystals, our DFT code's and VASP's mean charges of an element differed by 0.01 e in the median, and by about 0.3 e at most, in perchlorates, where our DFT code's match a calculation with all the electrons."}, "notes": ["A Bader charge is not an oxidation state: in a salt it's usually smaller, and in an alloy it also counts how the atoms share the space.", "Our own script averages the atoms' charges, and gives any maximum of the density on a bond between two like atoms of a non-metal or metalloid to those atoms.", "The remaining notes are on the crystal's structure and ground state.", "r²SCAN can choose the wrong magnetic order, or give one to a crystal that really has none."], "caution": "The crystal's structure or ground state is in some doubt; see the notes after the results.", "structure": {"cell": {"a": 5.388, "c": 10.294}, "sites": [["Ca", "4a", 0, 0, 0.25], ["Cu", "4d", 0, 0.5, 0], ["F", "16l", 0.1787, 0.6787, 0.1278]], "relaxed_in": "r²SCAN", "starting_structure": "a measured one from the Crystallography Open Database"}, "values": {"mean_charges_e": {"Ca": 1.7, "Cu": 1.39, "F": -0.77}, "mean_basin_volumes_Å3": {"Ca": 11.2, "Cu": 10.1, "F": 13.3}}, "ground_state": {"method": "r²SCAN", "program": "our DFT code", "energy_above_hull_meV_per_atom": 0, "magnetic_order": "antiferromagnetic"}, "notes_on_the_results": {"notes": ["The remaining notes are on the crystal's structure and ground state.", "Without a U, the gap in r²SCAN of a compound with moments on an open d shell can be several times too narrow."]}, "run_times": {"this_property": ["Our DFT code, r²SCAN single point with Bader charges (24 atoms, 128 k-points, spin-polarised): 8 s on 16 vCPUs (AMD EPYC)."]}}